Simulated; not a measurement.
{"fragment": "CH4", "formula": "CH4", "face": "θ-CuAl₂(101)", "about": "Part of a network of reactions for the thermal atomic layer deposition of CuAl2 on itself. The slab was cut from the crystal at rev-vdW-DF2's lattice (a = 6.044, c = 4.870 Å), and is 6.3 Å thick, with its lowest 42% of atoms held and Al and Cu outermost. In rev-vdW-DF2 its surface energy is 20% above that of the lowest face that was tried, (001), at chemical potentials midway between those of the film's equilibria with its two neighbouring solids. In rev-vdW-DF2's tests of this slab with Cl, CO and an adatom, a finer k-mesh than the energies' moved an energy of adsorption by up to 0.03 eV (2.5%), a wider cell (where the site was the same) by 0.01 eV (1.1%), and more held layers by 0.11 eV (10.4%), where the percentages are of those energies' mean size. By rev-vdW-DF2's static energies this ending would take up more Al even at the film's Al-poor limit, so a lone fragment here binds to a face that would probably be partly covered. The film is taken to be this form of the crystal, though it may grow in another, or be amorphous.", "method": "Plane-wave PAW DFT. rev-vdW-DF2 made the structures and vibrations, from starts that learned potentials proposed, and r²SCAN+rVV10, optB88-vdW and RPBE are single points on those structures. optB88-vdW is close kin to rev-vdW-DF2, so their agreement shows little, and RPBE has no dispersion, so it binds large fragments too weakly. A star marks what is adsorbed. Each fragment is alone in its cell on a clean face, where a film that grows is crowded and rough. Energies are electronic, with no zero-point energy unless they say so. The slab is Al48Cu24, with its lowest 30 atoms held, in a cell of 1.41 nm² by 25 Å, with a dipole correction. Its k-mesh is 2×2 shifted for structures and 3×3 shifted for energies, which are extrapolated from a Gaussian smearing of 0.2 eV. Each energy had a search for lower electronic states. rev-vdW-DF2's also tested for a magnet, and the other methods have spin only where it found one. Free molecules and solids were relaxed in rev-vdW-DF2 too, in cells and meshes of their own, and each method has one cutoff for them and the slab. Atoms count as bonded within 1.22 times the sum of their covalent radii plus 0.1 Å, and hollows of different stacking aren't told apart. Wavenumbers are with the slab held still, so by the reduced mass the stretch of a bond to one of its atoms is too low, by up to about half where that atom is much the lighter.", "search": "The learned potential PET-MAD relaxed 32 starts, which were made by docking it at random sites. It then tried 16 changes to the lowest. Another learned potential relaxed 96 more starts. DFT relaxed 5 of the proposed structures.", "known_errors": ["Against 9 binding energies of H, O and small molecules on Ru, Rh and Ir, derived from measurements, the mean absolute error was 0.33 eV (29% of the mean size) in rev-vdW-DF2, 0.49 (43%) in r²SCAN+rVV10, 0.33 (29%) in optB88-vdW and 0.29 (25%) in RPBE. In rev-vdW-DF2, all of them were too strong. RPBE's error is mostly that of NH₃ and two alkanes, which it binds too weakly or not at all. In rev-vdW-DF2, 7 differences between them of over 0.2 eV (0.61 on average) were 25% off, and 100% had the right sign. So rev-vdW-DF2 missed our pass mark (0.2 eV and 25%, with differences under 50% off and 85% right in sign). Trends between faces are barely tested. No measured case had a halogen, a precursor or a large ligand, or was on Mo or a compound.", "A random 75 early fragments were searched again, about three times as hard and from another seed. In rev-vdW-DF2 that found a state over 0.1 eV lower (3% of a mean formation energy) in 6 of them, by at most 0.8 eV. The larger ones among them had had about 50 to 65 starts on PET-MAD, where later ones have 112."], "adsorption_energy_eV": {"reaction": "CH4(g) → CH4*", "rev-vdW-DF2": -0.12, "r²SCAN+rVV10": -0.12, "optB88-vdW": -0.15, "RPBE": 0.05, "range": "0.20 eV, 182% of their mean size (0.03 eV without RPBE)", "signs": "differ, but only by RPBE's"}, "desorption": {"about": "Whole, by detailed balance with an ideal gas, assuming that every collision sticks with no barrier, on 15 sites a nm². It may react sooner. The adsorbate's atoms vibrate harmonically on a rigid slab, with imaginary modes and those under 50 cm⁻¹ raised to that, which understates the entropy of what is loosely bound.", "°C": [200, 300, 400], "rev-vdW-DF2_zero_point_change_on_adsorbing_eV": 0.02, "free_energy_of_adsorption_at_10_Pa_eV": {"rev-vdW-DF2": [0.65, 0.8, 0.94], "r²SCAN+rVV10": [0.65, 0.8, 0.94], "optB88-vdW": [0.62, 0.77, 0.91]}, "log10_rate_constant_per_s": {"rev-vdW-DF2": [11.3, 11.3, 11.3], "r²SCAN+rVV10": [11.3, 11.3, 11.3], "optB88-vdW": [10.9, 11.0, 11.0], "range": [0.4, 0.3, 0.3]}, "unbound_at_this_structure_or_too_weakly_bound_for_a_rate_in": ["RPBE"]}, "in_rev-vdW-DF2": {"bonded": "no bond to the slab", "bonds_to_the_slab_Å": "none, and the nearest contact is 3.25 Å", "own_bonds_Å": {"C1–H2": 1.1, "C1–H3": 1.1, "C1–H4": 1.1, "C1–H5": 1.1}, "bader_charge_e": -0.03, "bader_charges_e": {"C1": -0.01, "H2": -0.01, "H3": -0.01, "H4": 0.0, "H5": -0.0}, "work_function_eV": {"clean": 4.6, "with_it": 4.56}, "largest_move_of_a_slab_atom_Å": 0.01, "wavenumbers_cm-1": "13i 36 50 60 72 78 1284 1287 1288 1503 1504 2939 3039 3049 3054", "structure_Å": "C1 0.00 0.00 3.21; H2 -0.86 0.61 2.91; H3 0.75 0.01 2.40; H4 0.45 0.41 4.12; H5 -0.32 -1.03 3.39"}, "run_times": ["a search for a fragment's poses with the learned potential PET-MAD (77 atoms): 89 s on 16 vCPUs (Intel Xeon).", "relaxations with a learned potential, and not DFT (77 atoms): 10 s on one shared H100.", "rev-vdW-DF2 relaxation of a slab, 6 runs (72 to 77 atoms): 53 to 222 s each on 16 vCPUs (AMD EPYC, Intel Xeon).", "rev-vdW-DF2 single point on a slab, with a search for lower electronic states, 3 runs (72 to 77 atoms): 18 to 513 s each on 16 vCPUs (AMD EPYC, Intel Xeon).", "r²SCAN+rVV10 single point on a slab, with a search for lower electronic states, 2 runs (72 to 77 atoms): 217 to 322 s each on 16 vCPUs (Intel Xeon).", "optB88-vdW single point on a slab, with a search for lower electronic states, 2 runs (72 to 77 atoms): 32 to 186 s each on 16 vCPUs (Intel Xeon).", "RPBE single point on a slab, with a search for lower electronic states, 2 runs (72 to 77 atoms): 27 to 39 s each on 16 vCPUs (AMD EPYC).", "rev-vdW-DF2 force constants of an adsorbate by finite differences in the DFT code (77 atoms): 720 s on 16 vCPUs (Intel Xeon)."]}